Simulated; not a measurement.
{"material": "Pt2Al", "space_group": "Pnma (62)", "method": "Plane-wave PAW DFT in our DFT code, on a perfect, fully ordered crystal, which may really be disordered, or stable only at another pressure or temperature. The main method, r²SCAN, relaxed it at 0 K within its space group, and searched its primitive cell for a lower electronic or magnetic state. Its Fermi surface is in r²SCAN, PBEsol, LAK (the meta-GGA of Lebeda, Aschebrock and Kümmel), HSE06 and r²SCAN with spin–orbit coupling, all from that structure and any moments, with no further search. Spin–orbit coupling is left out unless it's named. The interpolated bands were cut into sheets at a row of energies, for a thermal mean at 295 K, and Chambers's formula was summed over the electrons' semiclassical orbits on them, without magnetic breakdown. Except in any section on phonons, the scattering isn't calculated. Every state is assumed to have either the same mean free path λ or the same relaxation time, whose size then cancels from the weak-field Hall coefficient. In LAK and HSE06 the sheets are the program's coarser ones, since the run with the usual ones failed. The Hall tensors for assumed scattering in LAK and HSE06, at 295 K, and any bands' parts of them, come instead from further runs, in which our own code summed the weak-field limit of Chambers's formula over the sheets' triangles, with no orbits. Those sheets were cut at the usual accuracy, though in LAK and HSE06 without the program's optional refinement.", "definitions": "The Hall tensor R is that of E = (R B) × J, and is negative for electrons. Its mean is a third of its trace. The Hall density is 1/|eR|, from that mean, and counts the carriers only for a single round pocket. ρλ is the resistivity times an equal path, and its mean is that of the mean conductivity. The Hall mobility is the size of the mean R over the mean resistivity, so in an anisotropic metal it mixes directions. It's left out where the anisotropy is extreme, or puts it above the mobility for every choice of axes. The ballistic conductance is per area of the named plane. x lies along a, y in the plane of a and b, and z at right angles to both.", "tests": "Our tests, as shares of a Hall tensor's largest component (or of 0.5e-10 m³/C, if that is more), for assumed scattering: in the main method, finer meshes and sheets moved about 4,000 metals' tensors at 0 K by a median 0.3%, about one in 100 by over 10%, and the worst by 56%. Our own sum over the triangles stands in for the orbits where the usual sheets failed, where ρλ differs over tenfold between directions, or where the tensors at 0 and 295 K lie very far apart. In PBEsol, VASP with BoltzTraP2 repeated 131 cells of up to 8 atoms within a median 2.5% for equal paths and 5% for equal times, though a tenth were over about 20% off, and the worst 73%. The finer settings moved the mean transverse magnetoresistance at 100 T nm by a median 0.3% of itself and up to 20%, where it's over 0.001%. HSE06's k-mesh is twice as coarse as the others', and neither it nor the phonons' meshes were tested.", "lab_check": "Our Hall coefficients missed their lab check, which was fixed beforehand for equal paths. In 15 nonmagnetic compounds at room temperature, two of them silicides and none an aluminide, the main method's differed from the measured ones by a median 59%, with one sign wrong, and 5 of 14 elements' signs were wrong too. For equal times the compounds' differed by 57%, with no sign wrong. With the phonons' own scattering they differed by 39%, with no sign wrong, in the 14 that gave a value. Most of the measurements are of films or were read off figures, and three doubtful ones were left out. Other studies of three of our worst misses, which we looked for only afterwards, differ from those used by up to tenfold and lie nearer to ours, so these figures may overstate our errors up to twofold.", "series": ["The Al–Pt system: Hall coefficients", "Crystals in Pnma with 4 Al and 4+4 X in the primitive cell: Hall coefficients"], "doubts": ["Some of these results are doubtful; see the notes after them."], "with_the_phonons'_scattering": "Its phonons weren't calculated, so its stability is unchecked too.", "Hall_coefficient_at_295_K_for_assumed_scattering_1e-10_m3_C": {"r²SCAN": {"equal_mean_free_paths": {"field along a": 1.2, "field along b": 2.64, "field along c": -0.614, "mean": 1.07}, "equal_relaxation_times": {"field along a": 3.21, "field along b": 1.16, "field along c": 3.47, "mean": 2.61}}, "PBEsol": {"equal_mean_free_paths": {"field along a": 1.11, "field along b": 2.87, "field along c": -0.646, "mean": 1.11}, "equal_relaxation_times": {"field along a": 3.12, "field along b": 1.29, "field along c": 3.46, "mean": 2.62}}, "LAK": {"equal_mean_free_paths": {"field along a": 1.38, "field along b": 2.75, "field along c": -0.386, "mean": 1.25}, "equal_relaxation_times": {"field along a": 3.39, "field along b": 1.32, "field along c": 3.56, "mean": 2.76}}, "HSE06": {"equal_mean_free_paths": {"field along a": 1.55, "field along b": 2.92, "field along c": -0.87, "mean": 1.2}, "equal_relaxation_times": {"field along a": 3.11, "field along b": 1.01, "field along c": 3.25, "mean": 2.46}}, "r²SCAN with spin–orbit coupling": {"equal_mean_free_paths": {"field along a": 1.34, "field along b": 4.49, "field along c": -0.006, "mean": 1.94}, "equal_relaxation_times": {"field along a": 2.98, "field along b": 3.67, "field along c": 4.11, "mean": 3.59}}}, "its_mean_for_equal_paths": {"sign": "All 5 methods with a value have it positive, though they share that assumption.", "range_across_methods_1e-10_m3_C": 0.87, "as_percent_of_their_mean_size": 66.0}, "from_that_mean": {"r²SCAN": {"sign": "as of holes", "Hall_density_1e22_per_cm3": 5.81, "Hall_density_per_atom": 0.848, "Hall_mobility_for_each_nm_of_path_cm2_V_s": 0.686}, "PBEsol": {"sign": "as of holes", "Hall_density_1e22_per_cm3": 5.61, "Hall_density_per_atom": 0.819, "Hall_mobility_for_each_nm_of_path_cm2_V_s": 0.702}, "LAK": {"sign": "as of holes", "Hall_density_1e22_per_cm3": 5.01, "Hall_density_per_atom": 0.732, "Hall_mobility_for_each_nm_of_path_cm2_V_s": 0.796}, "HSE06": {"sign": "as of holes", "Hall_density_1e22_per_cm3": 5.19, "Hall_density_per_atom": 0.758, "Hall_mobility_for_each_nm_of_path_cm2_V_s": 0.742}, "r²SCAN with spin–orbit coupling": {"sign": "as of holes", "Hall_density_1e22_per_cm3": 3.21, "Hall_density_per_atom": 0.469, "Hall_mobility_for_each_nm_of_path_cm2_V_s": 1.16}}, "by_band_in_r²SCAN_for_equal_paths": {"about": "The bands near the Fermi level, upwards in energy, but for those with next to no part. Two that a screw axis sticks together on a face of the zone count as one.", "bands": [{"percent_of_the_conductivity": 62.5, "part_of_the_mean_Hall_coefficient_1e-10_m3_C": 3.05}, {"percent_of_the_conductivity": 37.5, "part_of_the_mean_Hall_coefficient_1e-10_m3_C": -1.98}]}, "magnetoresistance": {"about": "The rise of the resistivity in a field, in % and to no finer than 0.001, for equal paths. It depends only on the field times the path. A mean is over fields and currents along x, y and z. These values have no lab check.", "transverse_mean": {"r²SCAN": {"100 T nm": 1.4, "1000 T nm": 44.0}, "PBEsol": {"100 T nm": 1.4, "1000 T nm": 43.0}, "LAK": {"100 T nm": 1.4, "1000 T nm": 45.0}, "HSE06": {"100 T nm": 1.4, "1000 T nm": 43.0}, "r²SCAN with spin–orbit coupling": {"100 T nm": 2.0, "1000 T nm": 52.0}}, "longitudinal_mean": {"r²SCAN": {"100 T nm": 0.82, "1000 T nm": 21.0}, "PBEsol": {"100 T nm": 0.79, "1000 T nm": 21.0}, "LAK": {"100 T nm": 0.86, "1000 T nm": 22.0}, "HSE06": {"100 T nm": 0.79, "1000 T nm": 21.0}, "r²SCAN with spin–orbit coupling": {"100 T nm": 0.75, "1000 T nm": 18.0}}, "in_r²SCAN_at_100_T_nm": {"field along x": {"current along x": 1.3, "current along y": 1.2, "current along z": 1.6}, "field along y": {"current along x": 1.4, "current along y": 0.56, "current along z": 0.77}, "field along z": {"current along x": 2.5, "current along y": 0.96, "current along z": 0.58}}}, "Fermi_surface": {"r²SCAN": {"rho_lambda_1e-16_ohm_m2": {"along a": 23.9, "along b": 14.6, "along c": 12.3, "mean": 15.7}, "mean_speed_1e5_m_s": 5.65, "ballistic_conductance_1e15_S_m2": {"(001)": 0.539, "(100)": 0.371, "(010)": 0.487, "(110)": 0.451, "(101)": 0.432, "(011)": 0.516, "(111)": 0.474}}, "PBEsol": {"rho_lambda_1e-16_ohm_m2": {"along a": 24.3, "along b": 14.9, "along c": 12.4, "mean": 15.8}, "mean_speed_1e5_m_s": 5.3, "ballistic_conductance_1e15_S_m2": {"(001)": 0.536, "(100)": 0.365, "(010)": 0.478, "(110)": 0.445, "(101)": 0.428, "(011)": 0.509, "(111)": 0.468}}, "LAK": {"rho_lambda_1e-16_ohm_m2": {"along a": 23.7, "along b": 14.6, "along c": 12.3, "mean": 15.7}, "mean_speed_1e5_m_s": 5.68, "ballistic_conductance_1e15_S_m2": {"(001)": 0.538, "(100)": 0.375, "(010)": 0.488, "(110)": 0.451, "(101)": 0.434, "(011)": 0.515, "(111)": 0.474}}, "HSE06": {"rho_lambda_1e-16_ohm_m2": {"along a": 26.2, "along b": 14.6, "along c": 12.7, "mean": 16.2}, "mean_speed_1e5_m_s": 6.5, "ballistic_conductance_1e15_S_m2": {"(001)": 0.521, "(100)": 0.344, "(010)": 0.48, "(110)": 0.439, "(101)": 0.41, "(011)": 0.504, "(111)": 0.461}}, "r²SCAN with spin–orbit coupling": {"rho_lambda_1e-16_ohm_m2": {"along a": 28.8, "along b": 15.4, "along c": 12.6, "mean": 16.8}, "mean_speed_1e5_m_s": 4.96, "ballistic_conductance_1e15_S_m2": {"(001)": 0.513, "(100)": 0.318, "(010)": 0.45, "(110)": 0.416, "(101)": 0.397, "(011)": 0.491, "(111)": 0.445}}}, "at_0_K": {"Hall_coefficient_1e-10_m3_C": {"r²SCAN": {"equal_mean_free_paths": {"field along a": 0.922, "field along b": 2.69, "field along c": -1.52, "mean": 0.696}, "equal_relaxation_times": {"field along a": 3.22, "field along b": 1.19, "field along c": 3.24, "mean": 2.55}}}, "largest_change_of_a_component_with_finer_meshes_and_sheets_in_r²SCAN": {"equal_mean_free_paths": {"1e-10_m3_C": 0.003, "percent_of_the_largest_component": 0.1}, "equal_relaxation_times": {"1e-10_m3_C": 0.007, "percent_of_the_largest_component": 0.2}}}, "copper_calculated_likewise": {"Hall_coefficient_at_295_K_1e-10_m3_C": {"with_the_phonons'_scattering": {"r²SCAN": -0.399, "PBEsol": -0.389, "RPBE": -0.477}, "equal_mean_free_paths": {"r²SCAN": -0.357, "PBEsol": -0.358, "LAK": -0.35, "HSE06": -0.375}, "equal_relaxation_times": {"r²SCAN": -0.452, "PBEsol": -0.453, "LAK": -0.444, "HSE06": -0.472}}, "transverse_magnetoresistance_at_100_T_nm_percent": {"r²SCAN": 0.027, "PBEsol": 0.027, "LAK": 0.027, "HSE06": 0.028}}, "structure_in_r²SCAN": {"conventional_cell": {"lengths_A": [5.4175, 4.0757, 7.9333], "angles_deg": [90.0, 90.0, 90.0]}, "primitive_vectors_A": [[5.4175, 0.0, 0.0], [0.0, 4.0757, 0.0], [0.0, 0.0, 7.9333]], "fractional_sites": [["Pt", 0.045, 0.25, 0.2094], ["Pt", 0.455, 0.75, 0.7094], ["Pt", 0.955, 0.75, 0.7906], ["Pt", 0.545, 0.25, 0.2906], ["Pt", 0.1599, 0.25, 0.5685], ["Pt", 0.3401, 0.75, 0.0685], ["Pt", 0.8401, 0.75, 0.4315], ["Pt", 0.6599, 0.25, 0.9315], ["Al", 0.1895, 0.25, 0.8963], ["Al", 0.3105, 0.75, 0.3963], ["Al", 0.8105, 0.75, 0.1037], ["Al", 0.6895, 0.25, 0.6037]]}, "notes_on_the_results": {"doubts": ["For a field along at least one axis, the Hall coefficient's sign depends on the scattering.", "In r²SCAN its bands' parts of the mean Hall coefficient for equal paths nearly cancel, so unequal scattering could change even its sign."]}, "run_times": ["r²SCAN relaxation of the crystal, with a search for lower electronic states, in our DFT code (12 atoms): 437 s on 32 vCPUs (Intel Xeon).", "r²SCAN Fermi sheets at 295 K, with their orbits in a magnetic field, in our DFT code (12 atoms): 302 s on 16 vCPUs (Intel Xeon).", "r²SCAN Fermi sheets at 0 K, with their orbits in a magnetic field, in our DFT code, 2 runs (12 atoms): 30 to 83 s each on 16 vCPUs (AMD EPYC).", "PBEsol Fermi sheets at 295 K, with their orbits in a magnetic field, in our DFT code (12 atoms): 322 s on 16 vCPUs (Intel Xeon).", "LAK Fermi sheets at 295 K, with their orbits in a magnetic field, in our DFT code, in which at least one calculation stopped for want of memory: 145 s on 16 vCPUs (AMD EPYC).", "LAK Fermi sheets at 295 K, with their orbits in a magnetic field, in our DFT code (12 atoms): 30 s on 16 vCPUs (AMD EPYC).", "HSE06 Fermi sheets at 295 K, with their orbits in a magnetic field, in our DFT code, in which at least one calculation stopped for want of memory: 155 s on 16 vCPUs (AMD EPYC).", "HSE06 Fermi sheets at 295 K, with their orbits in a magnetic field, in our DFT code (12 atoms): 40 s on 16 vCPUs (AMD EPYC).", "r²SCAN with spin–orbit coupling Fermi sheets at 295 K, with their orbits in a magnetic field, in our DFT code (12 atoms): 337 s on 16 vCPUs (AMD EPYC).", "LAK Fermi sheets at 295 K, for the sum over their triangles, in our DFT code (12 atoms): 114 s on 16 vCPUs (Intel Xeon).", "HSE06 Fermi sheets at 295 K, for the sum over their triangles, in our DFT code (12 atoms): 78 s on 16 vCPUs (AMD EPYC)."]}